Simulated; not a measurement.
{"material": "amorphous BaSiO₃ on SiGe", "family": "amorphous insulators on silicon, germanium and other cubic channels", "design": {"channel": "SiGe", "host": "Ba", "guest": "Si", "share": 0.5, "nitrogen": 0}, "what": "one periodic stack of amorphous BaSiO₃ and SiGe(001), with two interfaces", "formula": "Ba24Ge44O88Si68", "method": "A stack is periodic, with two abrupt interfaces on SiGe(001), and has no native oxide, interlayer, hydrogen or fixed charge. The insulator has just enough extra anions to take the electrons of the faces' cut bonds. The channel is an unstrained, ordered cell of eight atoms, and not a random alloy. The insulator was melted and quenched between the faces by the learned potential PET-MAD, with every mass set to 25 u, under restraints that keep the channel whole, its back bonds free of anions, the anions apart and the film unpolarised. Then r²SCAN relaxed it for up to about eight steps at one k-point, with the channel's inner planes held, and lined up the two sides by the potentials at their atoms. The insulator's edges are medians over 6 cells of the glass alone, which PET-MAD quenched and r²SCAN relaxed. They are from PBE0 with 1/ε∞ of exact exchange, in one snapshot of PET-MAD's zero-point and 300 K vibrations. The channel's edges are HSE06's at r²SCAN's lattice, with the valence edge raised as spin–orbit coupling raises r²SCAN's. The code is our DFT code, but for the channel's lattice and spin–orbit shift and the glass's ε∞, which are VASP's.", "check_against_measurements": {"summary": "This method failed its check, against internal photoemission from one group on 12 channels and photoemission from seven groups on silicon. Between channels, a change in the insulator's conduction edge over the channel's valence edge was 0.68 eV off (root mean square), where 0.5 was allowed and predicting no change gives 0.70. A change of insulator was 0.69 eV off for electrons, against 0.64, and 0.87 for holes, against 0.92. Without silica, both were about twice as far off as predicting no change. Against internal photoemission, the conduction edges of insulators other than silica lay 0.5 eV too low on silicon, on average, and 0.5 eV too high on germanium. Barriers for holes were 0.7 eV too high on average, and Al₂O₃'s and HfO₂'s on silicon 0.9 to 2.3 eV too high. Nine of the alloy channels weren't compared, SiGe among them. The channel's gap, which the barrier for electrons subtracts, is unchecked, as are the density, the permittivity and the bonds.", "properties": {}}, "caveats": ["The potential feels no long-range field, and it sets where the ions near the interface end up, and so the interface's dipole. Melting eight pairs again in r²SCAN moved their mean barriers by up to 0.7 eV, and the standard errors leave that out.", "A stack has a gap if r²SCAN gives it over 0.3 eV at its one k-point. The others are averaged in, and the mean is unsound if they are the majority.", "By our own rule, a cell is partly crystallised if its cations' strongest Bragg peak is over half a perfect crystal's. Glassy ones have 0.15 to 0.4 of it, and some lie between.", "The hybrid's gaps of these glasses can miss those of real films by about 2 eV either way. Silica's is 9.9 eV against a measured 8.9 (Afanas'ev and Stesmans, 2000)."], "this_stack": {"electron_barrier_ev": 1.928, "hole_barrier_ev": 4.095, "r2scan_gap_at_one_k_point_ev": 1.138}, "mean_of_all_stacks": {"electron_barrier_ev": 2.45, "hole_barrier_ev": 3.574, "percent_with_a_gap": 60.0}, "partly_crystallised": false, "strongest_bragg_peak_of_the_cations": 0.211, "mean_atom_of_the_channel_faces": {"bonds_to_insulator_anions": 2.0, "bonds_to_insulator_cations": 0.0, "bonds_along_the_face": 0.0, "share_with_under_four_bonds": 0.0}, "largest_force_left_ev_angstrom": 0.364, "quench_ps": 13.8, "structure_from_learned_potential": {"lattice_angstrom": [[11.106, 0.0, 0.0], [0.0, 11.106, 0.0], [0.0, 0.0, 35.003]], "sites_fractional": [["Si", 0.9822, 0.9939, 0.3965], ["Ge", 0.2791, 0.2584, 0.3897], ["Si", 0.0138, 0.5139, 0.3887], ["Ge", 0.2282, 0.7123, 0.4055], ["Si", 0.5342, 0.0256, 0.4015], ["Ge", 0.7367, 0.2433, 0.3966], ["Si", 0.4715, 0.4793, 0.4009], ["Ge", 0.7793, 0.7716, 0.4029], ["Si", 0.1256, 0.3716, 0.3546], ["Ge", 0.3998, 0.1171, 0.355], ["Si", 0.1266, 0.8737, 0.3632], ["Ge", 0.3761, 0.6233, 0.3599], ["Si", 0.6163, 0.383, 0.3588], ["Ge", 0.8763, 0.1258, 0.3561], ["Si", 0.6278, 0.8792, 0.3615], ["Ge", 0.8825, 0.6376, 0.3549], ["Si", 0.0023, 0.2485, 0.3169], ["Ge", 0.2499, 0.9986, 0.3201], ["Si", 0.0105, 0.7595, 0.3175], ["Ge", 0.2499, 0.5027, 0.3171], ["Si", 0.5094, 0.2539, 0.3164], ["Ge", 0.7458, 0.9986, 0.3177], ["Si", 0.5046, 0.751, 0.3207], ["Ge", 0.7467, 0.5048, 0.319], ["Si", 0.1223, 0.125, 0.2776], ["Ge", 0.3778, 0.375, 0.2776], ["Si", 0.1223, 0.625, 0.2776], ["Ge", 0.3778, 0.875, 0.2776], ["Si", 0.6223, 0.125, 0.2776], ["Ge", 0.8778, 0.375, 0.2776], ["Si", 0.6223, 0.625, 0.2776], ["Ge", 0.8778, 0.875, 0.2776], ["Si", 0.0027, 0.0, 0.238], ["Ge", 0.2472, 0.25, 0.238], ["Si", 0.0027, 0.5, 0.238], ["Ge", 0.2472, 0.75, 0.238], ["Si", 0.5027, 0.0, 0.238], ["Ge", 0.7472, 0.25, 0.238], ["Si", 0.5027, 0.5, 0.238], ["Ge", 0.7472, 0.75, 0.238], ["Si", 0.1223, 0.375, 0.1983], ["Ge", 0.3778, 0.125, 0.1983], ["Si", 0.1223, 0.875, 0.1983], ["Ge", 0.3778, 0.625, 0.1983], ["Si", 0.6223, 0.375, 0.1983], ["Ge", 0.8778, 0.125, 0.1983], ["Si", 0.6223, 0.875, 0.1983], ["Ge", 0.8778, 0.625, 0.1983], ["Si", 0.0027, 0.25, 0.1586], ["Ge", 0.2472, 0.0, 0.1586], ["Si", 0.0027, 0.75, 0.1586], ["Ge", 0.2472, 0.5, 0.1586], ["Si", 0.5027, 0.25, 0.1586], ["Ge", 0.7472, 0.0, 0.1586], ["Si", 0.5027, 0.75, 0.1586], ["Ge", 0.7472, 0.5, 0.1586], ["Si", 0.1223, 0.125, 0.119], ["Ge", 0.3778, 0.375, 0.119], ["Si", 0.1223, 0.625, 0.119], ["Ge", 0.3778, 0.875, 0.119], ["Si", 0.6223, 0.125, 0.119], ["Ge", 0.8778, 0.375, 0.119], ["Si", 0.6223, 0.625, 0.119], ["Ge", 0.8778, 0.875, 0.119], ["Si", 0.9998, 0.001, 0.0791], ["Ge", 0.2487, 0.2506, 0.0781], ["Si", 0.0031, 0.5, 0.0781], ["Ge", 0.2493, 0.749, 0.079], ["Si", 0.4963, 0.0034, 0.0797], ["Ge", 0.7474, 0.2491, 0.0783], ["Si", 0.5018, 0.4987, 0.0788], ["Ge", 0.7493, 0.7485, 0.0789], ["Si", 0.1244, 0.3755, 0.0377], ["Ge", 0.377, 0.1261, 0.0374], ["Si", 0.1207, 0.8746, 0.0409], ["Ge", 0.3802, 0.625, 0.0391], ["Si", 0.617, 0.3695, 0.0387], ["Ge", 0.8739, 0.1212, 0.0379], ["Si", 0.6105, 0.8703, 0.0429], ["Ge", 0.8842, 0.629, 0.0378], ["Si", 0.0234, 0.2266, 0.0017], ["Ge", 0.2315, 0.0093, 0.999], ["Si", 0.0263, 0.7392, 0.9985], ["Ge", 0.2383, 0.5192, 0.9974], ["Si", 0.5185, 0.226, 0.9967], ["Ge", 0.7188, 0.0017, 0.0021], ["Si", 0.5168, 0.7361, 0.9993], ["Ge", 0.7366, 0.5118, 0.0018], ["O", 0.4685, 0.2726, 0.9569], ["O", 0.0186, 0.6513, 0.7918], ["O", 0.9299, 0.4073, 0.8374], ["Si", 0.0124, 0.3049, 0.9184], ["O", 0.7706, 0.0883, 0.5882], ["O", 0.0242, 0.0806, 0.4323], ["O", 0.2279, 0.1605, 0.7098], ["Ba", 0.9727, 0.887, 0.4887], ["O", 0.4532, 0.5821, 0.8719], ["Si", 0.1012, 0.0928, 0.7226], ["O", 0.3949, 0.8205, 0.8708], ["Si", 0.6897, 0.8851, 0.8462], ["Ba", 0.4942, 0.3235, 0.618], ["O", 0.2571, 0.5943, 0.7978], ["O", 0.1704, 0.5457, 0.5622], ["O", 0.6231, 0.1382, 0.4141], ["Ba", 0.1817, 0.8275, 0.694], ["O", 0.7721, 0.5015, 0.4768], ["O", 0.7411, 0.9364, 0.9575], ["Si", 0.1392, 0.6592, 0.8185], ["O", 0.2798, 0.6984, 0.4519], ["Ba", 0.5748, 0.7483, 0.6003], ["Ba", 0.5599, 0.3359, 0.4834], ["O", 0.981, 0.388, 0.484], ["O", 0.5888, 0.99, 0.8488], ["O", 0.1431, 0.1617, 0.4953], ["Si", 0.2492, 0.2059, 0.5259], ["O", 0.6165, 0.6965, 0.6687], ["Ba", 0.9669, 0.9382, 0.8133], ["Si", 0.4752, 0.3817, 0.761], ["O", 0.9327, 0.4766, 0.6186], ["O", 0.3282, 0.0833, 0.5366], ["O", 0.8063, 0.9013, 0.8737], ["O", 0.3716, 0.3736, 0.4125], ["O", 0.4626, 0.8939, 0.5556], ["O", 0.9134, 0.451, 0.4154], ["Ba", 0.3084, 0.393, 0.8541], ["Si", 0.9792, 0.512, 0.8673], ["Ba", 0.5186, 0.485, 0.9367], ["Si", 0.7084, 0.1166, 0.5451], ["Ba", 0.2504, 0.5039, 0.6941], ["O", 0.8284, 0.3506, 0.7219], ["O", 0.0815, 0.6388, 0.7183], ["O", 0.7427, 0.2447, 0.5292], ["O", 0.046, 0.0274, 0.6849], ["Ba", 0.4752, 0.7862, 0.4818], ["O", 0.3689, 0.5045, 0.6116], ["Ba", 0.7472, 0.6117, 0.8075], ["Si", 0.0211, 0.3783, 0.6381], ["O", 0.0179, 0.446, 0.9075], ["Ba", 0.2403, 0.7433, 0.9221], ["O", 0.7559, 0.4835, 0.9536], ["O", 0.1309, 0.6411, 0.9883], ["O", 0.1828, 0.6454, 0.6322], ["O", 0.1626, 0.4099, 0.6274], ["O", 0.0959, 0.0222, 0.8719], ["Ba", 0.557, 0.8443, 0.7138], ["Si", 0.7661, 0.6445, 0.4921], ["Ba", 0.4834, 0.0035, 0.9206], ["O", 0.02, 0.4415, 0.756], ["O", 0.1246, 0.999, 0.7567], ["O", 0.6166, 0.3695, 0.7481], ["O", 0.894, 0.6797, 0.5122], ["Si", 0.6916, 0.2961, 0.714], ["O", 0.7917, 0.842, 0.5948], ["Si", 0.1585, 0.0843, 0.4554], ["O", 0.9177, 0.239, 0.8889], ["Ba", 0.3188, 0.9626, 0.8113], ["O", 0.1095, 0.5943, 0.4132], ["O", 0.7515, 0.732, 0.452], ["O", 0.4705, 0.7044, 0.8069], ["Si", 0.9915, 0.5891, 0.7497], ["O", 0.882, 0.6147, 0.8688], ["Ba", 0.1967, 0.4953, 0.4872], ["O", 0.1606, 0.7928, 0.8312], ["O", 0.7746, 0.9909, 0.5288], ["Si", 0.2265, 0.5331, 0.6049], ["Si", 0.9461, 0.2597, 0.842], ["Ba", 0.9563, 0.313, 0.552], ["O", 0.4832, 0.9575, 0.437], ["O", 0.6488, 0.662, 0.518], ["O", 0.4691, 0.7779, 0.9584], ["O", 0.4612, 0.3319, 0.803], ["O", 0.6949, 0.1551, 0.7223], ["O", 0.3502, 0.739, 0.7422], ["Si", 0.8673, 0.4068, 0.4574], ["Si", 0.1634, 0.1486, 0.8716], ["O", 0.1403, 0.236, 0.9103], ["Si", 0.3775, 0.6459, 0.7755], ["O", 0.425, 0.0849, 0.6042], ["O", 0.5617, 0.1131, 0.545], ["O", 0.0937, 0.2364, 0.8386], ["O", 0.588, 0.9828, 0.6527], ["Ba", 0.8148, 0.0859, 0.6624], ["O", 0.2442, 0.1703, 0.4299], ["O", 0.613, 0.1172, 0.9866], ["O", 0.6235, 0.7521, 0.8614], ["O", 0.3943, 0.3124, 0.728], ["O", 0.984, 0.2419, 0.6282], ["O", 0.9812, 0.9616, 0.5695], ["O", 0.183, 0.9475, 0.4641], ["O", 0.0276, 0.3913, 0.6855], ["O", 0.7342, 0.8585, 0.8026], ["O", 0.3351, 0.3101, 0.5092], ["Ba", 0.7784, 0.7173, 0.9277], ["O", 0.9676, 0.2809, 0.9615], ["O", 0.0117, 0.2055, 0.7353], ["O", 0.3041, 0.1473, 0.8621], ["O", 0.864, 0.1762, 0.8168], ["O", 0.5247, 0.527, 0.4399], ["O", 0.1091, 0.1162, 0.9876], ["O", 0.114, 0.5623, 0.8537], ["O", 0.6561, 0.3395, 0.6717], ["Ba", 0.9414, 0.0091, 0.9281], ["O", 0.4265, 0.0761, 0.7484], ["Si", 0.4534, 0.0295, 0.6481], ["Ba", 0.6386, 0.1458, 0.7965], ["Ba", 0.1539, 0.0802, 0.6135], ["Si", 0.837, 0.9577, 0.5724], ["O", 0.2935, 0.5098, 0.951], ["O", 0.2704, 0.9572, 0.954], ["Ba", 0.7778, 0.5566, 0.6751], ["Si", 0.9724, 0.3413, 0.7259], ["O", 0.1743, 0.2396, 0.5636], ["O", 0.3512, 0.9342, 0.6586], ["Si", 0.4442, 0.0336, 0.5593], ["O", 0.4305, 0.1564, 0.6736], ["O", 0.9847, 0.7959, 0.9585], ["O", 0.4379, 0.5244, 0.7563], ["O", 0.851, 0.6115, 0.7427], ["Ba", 0.9865, 0.6844, 0.583], ["O", 0.779, 0.293, 0.4443], ["Si", 0.3729, 0.1662, 0.7175], ["O", 0.6251, 0.637, 0.9911], ["O", 0.8886, 0.8931, 0.4148], ["Si", 0.4788, 0.7147, 0.8553]]}, "structure_after_r2scan": {"lattice_angstrom": [[11.106, 0.0, 0.0], [0.0, 11.106, 0.0], [0.0, 0.0, 35.003]], "sites_fractional": [["Si", 0.9769, 0.9907, 0.3978], ["Ge", 0.2729, 0.2681, 0.3875], ["Si", 0.011, 0.5156, 0.3879], ["Ge", 0.2231, 0.7164, 0.4049], ["Si", 0.5334, 0.0244, 0.4009], ["Ge", 0.7356, 0.2408, 0.3946], ["Si", 0.4691, 0.4843, 0.4001], ["Ge", 0.7772, 0.7699, 0.401], ["Si", 0.1214, 0.3746, 0.3533], ["Ge", 0.3944, 0.1197, 0.3562], ["Si", 0.123, 0.8747, 0.3637], ["Ge", 0.3738, 0.6283, 0.3598], ["Si", 0.6153, 0.3828, 0.3593], ["Ge", 0.8765, 0.1244, 0.3563], ["Si", 0.6271, 0.8788, 0.3612], ["Ge", 0.88, 0.6373, 0.3538], ["Si", 0.001, 0.2476, 0.3163], ["Ge", 0.2482, 0.9984, 0.32], ["Si", 0.0094, 0.76, 0.3172], ["Ge", 0.2501, 0.5038, 0.3167], ["Si", 0.5077, 0.2528, 0.3166], ["Ge", 0.746, 0.9973, 0.3173], ["Si", 0.504, 0.7519, 0.3199], ["Ge", 0.7452, 0.5029, 0.3184], ["Si", 0.1223, 0.125, 0.2776], ["Ge", 0.3778, 0.375, 0.2776], ["Si", 0.1223, 0.625, 0.2776], ["Ge", 0.3778, 0.875, 0.2776], ["Si", 0.6223, 0.125, 0.2776], ["Ge", 0.8778, 0.375, 0.2776], ["Si", 0.6223, 0.625, 0.2776], ["Ge", 0.8778, 0.875, 0.2776], ["Si", 0.0027, 0.0, 0.238], ["Ge", 0.2472, 0.25, 0.238], ["Si", 0.0027, 0.5, 0.238], ["Ge", 0.2472, 0.75, 0.238], ["Si", 0.5027, 0.0, 0.238], ["Ge", 0.7472, 0.25, 0.238], ["Si", 0.5027, 0.5, 0.238], ["Ge", 0.7472, 0.75, 0.238], ["Si", 0.1223, 0.375, 0.1983], ["Ge", 0.3778, 0.125, 0.1983], ["Si", 0.1223, 0.875, 0.1983], ["Ge", 0.3778, 0.625, 0.1983], ["Si", 0.6223, 0.375, 0.1983], ["Ge", 0.8778, 0.125, 0.1983], ["Si", 0.6223, 0.875, 0.1983], ["Ge", 0.8778, 0.625, 0.1983], ["Si", 0.0027, 0.25, 0.1586], ["Ge", 0.2472, 0.0, 0.1586], ["Si", 0.0027, 0.75, 0.1586], ["Ge", 0.2472, 0.5, 0.1586], ["Si", 0.5027, 0.25, 0.1586], ["Ge", 0.7472, 0.0, 0.1586], ["Si", 0.5027, 0.75, 0.1586], ["Ge", 0.7472, 0.5, 0.1586], ["Si", 0.1223, 0.125, 0.119], ["Ge", 0.3778, 0.375, 0.119], ["Si", 0.1223, 0.625, 0.119], ["Ge", 0.3778, 0.875, 0.119], ["Si", 0.6223, 0.125, 0.119], ["Ge", 0.8778, 0.375, 0.119], ["Si", 0.6223, 0.625, 0.119], ["Ge", 0.8778, 0.875, 0.119], ["Si", 0.9995, 0.0014, 0.0791], ["Ge", 0.2476, 0.2506, 0.0784], ["Si", 0.0018, 0.5002, 0.0779], ["Ge", 0.2473, 0.7508, 0.0795], ["Si", 0.4965, 0.0024, 0.0798], ["Ge", 0.7463, 0.2498, 0.0783], ["Si", 0.5011, 0.4996, 0.0788], ["Ge", 0.7485, 0.7482, 0.0792], ["Si", 0.1225, 0.3741, 0.0374], ["Ge", 0.3751, 0.1247, 0.0378], ["Si", 0.1186, 0.8742, 0.0405], ["Ge", 0.3784, 0.6278, 0.0396], ["Si", 0.6152, 0.3695, 0.0383], ["Ge", 0.8743, 0.1225, 0.0377], ["Si", 0.6115, 0.8695, 0.0428], ["Ge", 0.8806, 0.6283, 0.0375], ["Si", 0.023, 0.2253, 0.0009], ["Ge", 0.2299, 0.008, 0.999], ["Si", 0.0234, 0.7373, 0.9988], ["Ge", 0.2372, 0.5187, 0.9989], ["Si", 0.5172, 0.2229, 0.9974], ["Ge", 0.721, 0.0007, 0.0027], ["Si", 0.5165, 0.7359, 0.9994], ["Ge", 0.7336, 0.5106, 0.0012], ["O", 0.4665, 0.2613, 0.9566], ["O", 0.0003, 0.6161, 0.787], ["O", 0.9079, 0.4071, 0.8368], ["Si", 0.9993, 0.3025, 0.9165], ["O", 0.7889, 0.0703, 0.5815], ["O", 0.0188, 0.0732, 0.4349], ["O", 0.2059, 0.1406, 0.706], ["Ba", 0.0322, 0.8498, 0.4824], ["O", 0.4504, 0.5623, 0.8703], ["Si", 0.0807, 0.0682, 0.7173], ["O", 0.3733, 0.7937, 0.8644], ["Si", 0.6715, 0.8783, 0.845], ["Ba", 0.4543, 0.2914, 0.6083], ["O", 0.2428, 0.5823, 0.7945], ["O", 0.1705, 0.5331, 0.5563], ["O", 0.6199, 0.1404, 0.4131], ["Ba", 0.1675, 0.7992, 0.6924], ["O", 0.7659, 0.4935, 0.4757], ["O", 0.7404, 0.9384, 0.9573], ["Si", 0.1197, 0.6456, 0.8129], ["O", 0.2586, 0.7095, 0.4534], ["Ba", 0.5904, 0.7362, 0.5921], ["Ba", 0.5613, 0.3171, 0.4767], ["O", 0.9763, 0.3792, 0.4844], ["O", 0.568, 0.9807, 0.8477], ["O", 0.1453, 0.157, 0.4968], ["Si", 0.2614, 0.1879, 0.5261], ["O", 0.6144, 0.6835, 0.6622], ["Ba", 0.9466, 0.9427, 0.8109], ["Si", 0.4589, 0.3637, 0.7546], ["O", 0.9136, 0.4473, 0.6125], ["O", 0.3368, 0.0605, 0.5295], ["O", 0.7867, 0.8971, 0.8727], ["O", 0.3647, 0.382, 0.411], ["O", 0.4579, 0.866, 0.5507], ["O", 0.9126, 0.4575, 0.4163], ["Ba", 0.2982, 0.388, 0.8482], ["Si", 0.9657, 0.5105, 0.8657], ["Ba", 0.5165, 0.4723, 0.9365], ["Si", 0.7002, 0.0887, 0.5425], ["Ba", 0.2358, 0.4737, 0.6873], ["O", 0.8056, 0.3202, 0.7091], ["O", 0.0708, 0.6048, 0.7148], ["O", 0.7291, 0.2106, 0.5216], ["O", 0.0327, 0.9978, 0.6795], ["Ba", 0.4804, 0.7719, 0.4762], ["O", 0.3544, 0.4879, 0.6104], ["Ba", 0.7425, 0.6117, 0.8045], ["Si", 0.0078, 0.3533, 0.6309], ["O", 0.0049, 0.4437, 0.9056], ["Ba", 0.2448, 0.7381, 0.9254], ["O", 0.7521, 0.4841, 0.9527], ["O", 0.1282, 0.639, 0.9887], ["O", 0.1641, 0.629, 0.6271], ["O", 0.1468, 0.3949, 0.6208], ["O", 0.0836, 0.0173, 0.868], ["Ba", 0.5428, 0.8231, 0.708], ["Si", 0.7651, 0.6389, 0.4884], ["Ba", 0.4889, 0.0007, 0.9244], ["O", 0.989, 0.4091, 0.7497], ["O", 0.1021, 0.9784, 0.7524], ["O", 0.5969, 0.3516, 0.7386], ["O", 0.8981, 0.6736, 0.5044], ["Si", 0.6646, 0.2697, 0.7049], ["O", 0.8123, 0.8287, 0.5932], ["Si", 0.1574, 0.0964, 0.4533], ["O", 0.8999, 0.2379, 0.8882], ["Ba", 0.2991, 0.9489, 0.81], ["O", 0.1077, 0.5957, 0.4118], ["O", 0.7366, 0.7205, 0.4483], ["O", 0.465, 0.6722, 0.8032], ["Si", 0.9727, 0.5584, 0.7444], ["O", 0.872, 0.6169, 0.8674], ["Ba", 0.2, 0.4699, 0.4819], ["O", 0.1308, 0.7843, 0.8204], ["O", 0.7516, 0.9572, 0.5262], ["Si", 0.215, 0.5194, 0.6002], ["Si", 0.92, 0.2592, 0.8409], ["Ba", 0.9599, 0.2448, 0.5426], ["O", 0.4865, 0.9594, 0.4378], ["O", 0.6573, 0.6588, 0.5183], ["O", 0.4704, 0.7815, 0.9583], ["O", 0.4524, 0.3179, 0.7973], ["O", 0.6684, 0.1304, 0.7159], ["O", 0.3408, 0.7267, 0.7401], ["Si", 0.8657, 0.4029, 0.4566], ["Si", 0.1441, 0.1476, 0.8664], ["O", 0.1247, 0.232, 0.9059], ["Si", 0.365, 0.6273, 0.7716], ["O", 0.3912, 0.0408, 0.6018], ["O", 0.558, 0.0889, 0.554], ["O", 0.0654, 0.2309, 0.8347], ["O", 0.577, 0.9687, 0.6459], ["Ba", 0.8007, 0.0631, 0.6565], ["O", 0.2201, 0.2069, 0.431], ["O", 0.6144, 0.116, 0.9879], ["O", 0.6084, 0.7424, 0.8584], ["O", 0.3735, 0.2905, 0.7236], ["O", 0.9809, 0.215, 0.6205], ["O", 0.984, 0.9457, 0.5541], ["O", 0.2105, 0.9656, 0.4558], ["O", 0.0133, 0.3628, 0.6787], ["O", 0.7182, 0.8565, 0.8011], ["O", 0.3465, 0.2948, 0.5108], ["Ba", 0.7722, 0.7165, 0.9275], ["O", 0.9643, 0.2774, 0.9604], ["O", 0.9828, 0.176, 0.7275], ["O", 0.2823, 0.1509, 0.8541], ["O", 0.833, 0.1783, 0.8165], ["O", 0.5131, 0.5308, 0.4408], ["O", 0.1098, 0.1165, 0.9862], ["O", 0.1002, 0.5567, 0.8505], ["O", 0.6248, 0.3093, 0.6627], ["Ba", 0.9406, 0.0047, 0.9279], ["O", 0.405, 0.0573, 0.7452], ["Si", 0.4375, 0.0017, 0.6457], ["Ba", 0.616, 0.1273, 0.7912], ["Ba", 0.1395, 0.0443, 0.6103], ["Si", 0.8432, 0.9356, 0.5644], ["O", 0.2952, 0.5108, 0.9527], ["O", 0.2704, 0.9562, 0.9539], ["Ba", 0.7586, 0.5273, 0.6684], ["Si", 0.9481, 0.313, 0.7175], ["O", 0.1976, 0.212, 0.5664], ["O", 0.3505, 0.8998, 0.662], ["Si", 0.4363, 0.0039, 0.5576], ["O", 0.4063, 0.1301, 0.6693], ["O", 0.982, 0.7927, 0.9583], ["O", 0.4149, 0.5048, 0.7499], ["O", 0.8344, 0.5901, 0.7363], ["Ba", 0.9693, 0.6437, 0.5747], ["O", 0.7833, 0.2876, 0.442], ["Si", 0.3515, 0.1442, 0.7135], ["O", 0.6202, 0.6339, 0.9903], ["O", 0.8884, 0.8858, 0.4162], ["Si", 0.4676, 0.6935, 0.8515]]}, "definitions": "The barrier for holes is the channel's valence edge less the insulator's, and that for electrons is the insulator's conduction edge less the channel's. By our own rule, the glass's valence edge passes over one filled level for every 20 anions, which in oxides usually puts it 0.2 to 0.7 eV under the highest, and with nitrogen can put it further. Its conduction edge passes over up to as many empty levels that are spread over fewer than ten atoms.", "run_times": ["r²SCAN and HSE06 on the channel's crystal in our DFT code (8 atoms): 40 s on 16 vCPUs (AMD EPYC).", "melt, quench and vibrations of the glass with PET-MAD, 6 runs (105 atoms): 1,019 to 1,570 s each on 4 vCPUs (AMD EPYC, Intel Xeon).", "r²SCAN relaxation of the glass in our DFT code, 6 runs (105 atoms): 133 to 418 s each on 16 vCPUs (AMD EPYC).", "levels of the glass in our DFT code, once with HSE06 and twice with dielectric-dependent PBE0, 6 runs (105 atoms): 228 to 705 s each on 16 vCPUs (AMD EPYC, Intel Xeon).", "melt and quench of the insulator on the channel with PET-MAD, 10 runs (224 atoms): 584 to 1,225 s each on 16 vCPUs (AMD EPYC, Intel Xeon).", "r²SCAN relaxation of the stack in our DFT code, 10 runs (224 atoms): 192 to 566 s each on 16 vCPUs (Intel Xeon)."]}